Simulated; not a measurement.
{"layers_of": "iPr-amd", "formula": "C8H17N2", "series": "Only the coverage changes.", "abbreviations": {"iPr-amd": "N,N'-diisopropylacetamidinate, C8H17N2"}, "face": "NiSi(010)", "about": "Part of a network of reactions for the thermal atomic layer deposition of NiSi on itself. The slab was cut from the crystal at rev-vdW-DF2's lattice (a = 5.156, b = 3.364, c = 5.600 Å), and is 6.7 Å thick, with its lowest 40% of atoms held and Ni and Si outermost. In rev-vdW-DF2 its surface energy is 16% above that of the lowest face that was tried, (111), at chemical potentials midway between those of the film's equilibria with its two neighbouring solids. In rev-vdW-DF2's tests of this slab with Cl, CO and an adatom, a finer k-mesh than the energies' moved an energy of adsorption by up to 0.01 eV (0.9%), a wider cell (where the site was the same) by 0.05 eV (3.9%), and more held layers by 0.03 eV (2.3%), where the percentages are of those energies' mean size. Large adsorbates in the wide cell also shift the top atoms sideways, by up to 0.5 Å, which those tests don't cover. ", "method": "Plane-wave PAW DFT in our DFT code. rev-vdW-DF2 made the structures and vibrations, from starts that learned potentials proposed, and r²SCAN+rVV10, optB88-vdW and RPBE are single points on those structures. optB88-vdW is close kin to rev-vdW-DF2, so their agreement shows little. RPBE has no dispersion, so it binds large fragments too weakly, to the slab and to each other. A star marks what is adsorbed. Energies are electronic, with no zero-point energy unless they say so. PET-MAD ran with D3 dispersion. The slab is Ni60Si60, with its lowest 48 atoms held, in a cell of 1.73 nm² by 25 Å, with a dipole correction. Its k-mesh is 2×2 shifted for structures and 3×3 shifted for energies, which are extrapolated from a Gaussian smearing of 0.2 eV. Each energy had a search for lower electronic states. rev-vdW-DF2's also tested for a magnet, and the other methods have spin only where it found one. Each layer is the lowest that was found with every copy whole and touching the slab, and with no atom of the slab over about 1.8 Å from its site. It has to repeat with the cell, so an order that doesn't fit is missed. Copies may not come within bonding distance, of about 1.25 single bonds, except by metal, Si or B atoms, or as bare P. Nothing here tests a layer against breaking up, or against a compound of the film. The cell holds only a few copies, and some counts can't pack evenly in it. So where the binding jumps, and by how much, depends on the cell as well as on the ligand. ", "known_errors": ["Against 9 binding energies of H, O and small molecules on Ru, Rh and Ir, derived from measurements, the mean absolute error was 0.33 eV (29% of the mean size) in rev-vdW-DF2, 0.49 (43%) in r²SCAN+rVV10, 0.33 (29%) in optB88-vdW and 0.29 (25%) in RPBE. In rev-vdW-DF2, all of them were too strong. RPBE's error is mostly that of NH₃ and two alkanes, which it binds too weakly or not at all. In rev-vdW-DF2, 7 differences between them of over 0.2 eV (0.61 on average) were 25% off, and 100% had the right sign. So rev-vdW-DF2 missed our pass mark (0.2 eV and 25%, with differences under 50% off and 85% right in sign). Trends between faces are barely tested. No measured case had a halogen, a precursor or a large ligand, or was on Mo or a compound.", "Against the 7 densest layers seen in vacuum on Ru and Rh, the mean absolute error was 0.10 of a layer (17% of the mean size) in rev-vdW-DF2, 0.14 (23%) in r²SCAN+rVV10, 0.10 (17%) in optB88-vdW and 0.08 (14%) in RPBE. Ours end where one more molecule binds by under 30 kT, partly at assumed temperatures, and Cl's and Br's were 56% and 31% too dense in rev-vdW-DF2, though slow sticking may limit the measured ones. Against 2 measured falls of binding with coverage on Ru, the mean absolute error was 0.18 eV (41% of the mean size) in rev-vdW-DF2, 0.15 (34%) in r²SCAN+rVV10, 0.18 (40%) in optB88-vdW and 0.07 (16%) in RPBE. So rev-vdW-DF2 met our pass mark (20% in the layers, and 0.2 eV and 50% in the falls). No measured case was of a large ligand, or on Mo or a compound.", "For 42 random fragments and faces, a search twice as long from another seed differed by 0.010 eV a copy on average over 216 counts (4% of their mean change with coverage), and 0.24 at worst, where no atom of the slab had moved by over 0.8 Å. Where one had, it was 0.037 eV a copy on average over 69 counts (11% of their mean change with coverage), and 0.23 at worst.", "In 54 random cases with no spin in the narrower cells, VASP's r²SCAN+rVV10 gave the changes in a copy's mean energy with coverage within 0.011 eV of this program's on average (2.4% of their mean size), and 0.05 eV at worst."], "search": "At each count the learned potential PET-MAD began 48 to 96 relaxations, of ordered and random arrangements and of changes to the lowest. Another learned potential also ranked the lowest, with short anneals. DFT relaxed up to 5 of each count, and a lower one may exist.", "reaction": "8 CH4(g) + 2 NH3(g) → iPr-amd* + 10.5 H2(g)", "how_to_read": "A further copy's energy is the mean for those added since the row before. Structures have z from the clean slab's highest atom, and leave out H. Distances between copies leave out H.", "clean_face_in_rev-vdW-DF2": {"sides_Å": [[15.23, 0.0], [-4.75, 11.38]], "repeats_of_its_smallest_cell": 6, "work_function_eV": 5.02, "highest_atoms_Å": "Si 7.90 1.00 -1.63; Si 7.28 8.59 -1.63; Si 0.29 1.00 -1.63; Si -0.33 8.59 -1.63; Si 3.78 4.80 -1.63; Si 11.40 4.80 -1.63; Si 8.27 4.17 -1.63; Si 12.39 0.38 -1.63; Si 0.66 4.17 -1.63; Si 4.78 0.38 -1.63; Si 4.15 7.96 -1.63; Si 11.76 7.96 -1.63; Ni 6.05 4.98 -1.65; Ni 10.17 1.19 -1.65; Ni -1.56 4.98 -1.65; Ni 2.56 1.19 -1.65; Ni 1.94 8.78 -1.65; Ni 9.55 8.78 -1.65; Ni 4.78 2.65 -1.65; Ni 4.16 10.24 -1.65; Ni 12.39 2.65 -1.65; Ni -3.46 10.24 -1.65; Ni 0.66 6.44 -1.65; Ni 8.27 6.44 -1.65; Si 6.66 6.65 -0.01; Si 10.78 2.85 -0.01; Si -0.95 6.65 -0.01; Si 3.17 2.85 0.00; Si 2.54 10.44 0.00; Si 10.15 10.44 -0.01; Si 6.39 3.39 0.00; Si 5.76 10.98 0.00; Si -1.22 3.39 0.00; Si -1.85 10.98 0.00; Si 2.27 7.19 0.00; Si 9.88 7.18 0.00; Ni 8.53 2.56 -0.10; Ni 7.90 10.15 -0.10; Ni 0.92 2.56 -0.10; Ni 0.29 10.15 -0.10; Ni 4.41 6.36 -0.10; Ni 12.02 6.36 -0.10; Ni 9.77 4.92 -0.10; Ni 13.89 1.12 -0.10; Ni 2.16 4.92 -0.09; Ni 6.28 1.13 -0.09; Ni 5.65 8.71 -0.10; Ni -1.96 8.71 -0.10"}, "layers": [{"copies": 1, "per_nm²": 0.6, "each_further_copy_eV": {"rev-vdW-DF2": 4.45, "r²SCAN+rVV10": 5.04, "optB88-vdW": 4.27, "RPBE": 7.78, "range": "3.51 eV, 65% of their mean size (0.77 eV without RPBE)", "signs": "agree"}, "in_rev-vdW-DF2": {"copies_by_their_bonds": {"N to 1 Si (×2)": 1}, "bonds_to_the_slab_Å": {"N–Si": "1.86"}, "mean_bader_charge_e": -0.91, "work_function_eV": 3.93, "largest_move_of_a_slab_atom_Å": 0.19, "structure_Å": "C 10.92 1.20 3.97; C 10.79 1.19 2.47; N 11.11 2.32 1.79; C 11.70 3.53 2.47; C 10.67 4.42 3.16; C 12.96 3.27 3.30; N 10.42 0.06 1.85; C 10.04 -1.19 2.61; C 11.18 -1.82 3.41; C 8.70 -1.11 3.34"}}, {"copies": 2, "per_nm²": 1.2, "each_further_copy_eV": {"rev-vdW-DF2": 4.71, "r²SCAN+rVV10": 5.28, "optB88-vdW": 4.45, "RPBE": 8.53, "range": "4.08 eV, 71% of their mean size (0.83 eV without RPBE)", "signs": "agree"}, "mean_of_all_copies_eV": {"rev-vdW-DF2": 4.58, "r²SCAN+rVV10": 5.16, "optB88-vdW": 4.36, "RPBE": 8.15}, "in_rev-vdW-DF2": {"copies_by_their_bonds": {"N to 1 Si (×2)": 2}, "bonds_to_the_slab_Å": {"N–Si": "1.85 to 1.87"}, "to_the_nearest_other_copy_Å": "3.53", "mean_bader_charge_e": -0.95, "work_function_eV": 3.26, "largest_move_of_a_slab_atom_Å": 0.18, "structure_Å": "C -1.30 5.08 3.98; C -1.15 4.99 2.48; N -1.55 3.88 1.85; C -2.29 2.77 2.55; C -1.42 1.79 3.33; C -3.54 3.21 3.32; N -0.65 6.05 1.82; C -0.06 7.25 2.51; C -1.08 8.11 3.28; C 1.24 7.00 3.28; C 4.98 2.71 3.91; C 4.80 3.04 2.45; N 5.81 3.62 1.79; C 6.90 4.38 2.50; C 6.37 5.55 3.34; C 7.96 3.53 3.20; N 3.67 2.64 1.83; C 2.48 2.18 2.61; C 2.64 0.86 3.39; C 1.84 3.33 3.38"}}, {"copies": 3, "per_nm²": 1.7, "each_further_copy_eV": {"rev-vdW-DF2": 5.53, "r²SCAN+rVV10": 6.24, "optB88-vdW": 5.23, "RPBE": 9.54, "range": "4.31 eV, 65% of their mean size (1.01 eV without RPBE)", "signs": "agree"}, "mean_of_all_copies_eV": {"rev-vdW-DF2": 4.89, "r²SCAN+rVV10": 5.52, "optB88-vdW": 4.65, "RPBE": 8.61}, "in_rev-vdW-DF2": {"copies_by_their_bonds": {"N to 1 Si (×2)": 2, "N to 1 Ni; N to 1 Si": 1}, "bonds_to_the_slab_Å": {"N–Ni": "1.99", "N–Si": "1.84 to 1.89"}, "to_the_nearest_other_copy_Å": "3.44 to 3.50", "mean_bader_charge_e": -0.91, "work_function_eV": 2.89, "largest_move_of_a_slab_atom_Å": 0.26, "structure_Å": "C -0.87 5.08 3.98; C -1.00 5.09 2.48; N -1.61 4.06 1.86; C -2.66 3.30 2.59; C -2.17 2.04 3.30; C -3.63 4.17 3.40; N -0.50 6.12 1.78; C 0.26 7.24 2.43; C -0.62 8.20 3.24; C 1.55 6.84 3.16; C 6.60 10.24 4.17; C 6.80 10.40 2.68; N 7.90 9.98 2.09; C 9.03 9.35 2.83; C 9.89 10.32 3.64; C 8.67 8.05 3.57; N 5.79 10.95 1.93; C 4.46 11.28 2.48; C 3.73 10.11 3.16; C 4.39 12.58 3.29; C 4.90 2.79 3.94; C 4.70 3.06 2.47; N 5.64 3.76 1.81; C 6.42 4.82 2.53; C 5.49 5.82 3.22; C 7.64 4.36 3.32; N 3.65 2.51 1.84; C 2.59 1.75 2.57; C 3.07 0.52 3.34; C 1.65 2.67 3.35"}}, {"copies": 4, "per_nm²": 2.3, "each_further_copy_eV": {"rev-vdW-DF2": 8.44, "r²SCAN+rVV10": 8.81, "optB88-vdW": 8.12, "RPBE": 14.1, "range": "5.98 eV, 61% of their mean size (0.69 eV without RPBE)", "signs": "agree"}, "mean_of_all_copies_eV": {"rev-vdW-DF2": 5.78, "r²SCAN+rVV10": 6.34, "optB88-vdW": 5.52, "RPBE": 9.99}, "in_rev-vdW-DF2": {"copies_by_their_bonds": {"N to 1 Si (×2)": 3, "N to 1 Si": 1}, "bonds_to_the_slab_Å": {"N–Si": "1.80 to 1.94"}, "to_the_nearest_other_copy_Å": "2.93 to 3.22", "mean_bader_charge_e": -0.96, "work_function_eV": 2.76, "largest_move_of_a_slab_atom_Å": 0.22, "structure_Å": "C 8.48 1.39 2.87; C 8.79 0.07 2.22; N 10.06 -0.15 1.82; C 11.11 0.24 2.81; C 10.66 0.14 4.28; C 12.30 -0.69 2.67; N 7.76 -0.72 1.83; C 6.66 -0.92 2.81; C 7.19 -1.35 4.18; C 5.68 0.22 2.99; C -0.74 5.29 3.98; C -0.89 5.16 2.48; N -0.46 6.16 1.70; C 0.16 7.37 2.30; C 1.37 7.14 3.21; C -0.88 8.28 2.92; N -1.40 4.03 1.96; C -2.02 3.00 2.85; C -3.38 3.44 3.41; C -1.15 2.44 3.98; C 8.38 5.18 2.64; C 8.26 6.69 2.51; N 7.33 7.40 3.03; C 6.22 6.75 3.72; C 5.04 7.72 3.74; C 6.60 6.36 5.16; N 9.35 7.39 1.91; C 10.39 7.78 2.90; C 9.81 8.33 4.21; C 11.31 6.62 3.25; C 2.55 1.80 3.89; C 2.91 1.50 2.46; N 2.56 0.32 1.93; C 1.76 -0.63 2.76; C 2.27 -0.99 4.18; C 0.28 -0.23 2.83; N 3.56 2.44 1.74; C 4.19 3.61 2.41; C 3.19 4.68 2.87; C 5.22 3.29 3.49"}}], "denser_layers": "The search stopped once further copies bound over 3.5 eV more weakly than a lone one on PET-MAD. Beyond 3 in the cell further copies bind over 3.5 eV more weakly than a lone one in rev-vdW-DF2, so those rows are forced packings. A real layer may saturate well before that.", "whether_the_methods_agree_on_further_copies": {"margin_eV": 0.05, "on_each_member's_sign": {"agree": 4, "disagree": 0}, "on_each_pair's_order": {"agree": 6, "disagree": 0}}, "run_times": ["a search for a fragment's layers with the learned potential PET-MAD (228 atoms): 3,148 s on 16 vCPUs (Intel Xeon).", "anneals by molecular dynamics, and relaxations with a learned potential, and not DFT, 4 runs (147 to 228 atoms): 109 to 139 s each on one shared H100.", "relaxations with a learned potential, and not DFT, 4 runs (147 to 228 atoms): 3 to 5 s each on one shared H100.", "rev-vdW-DF2 relaxation of a slab in our DFT code, 19 runs (120 to 228 atoms): 128 to 3,338 s each on 16 vCPUs (AMD EPYC, Intel Xeon).", "rev-vdW-DF2 single point on a slab in our DFT code, with a search for lower electronic states, 4 runs (120 to 174 atoms): 95 to 761 s each on 16 vCPUs (AMD EPYC, Intel Xeon).", "r²SCAN+rVV10 single point on a slab in our DFT code, with a search for lower electronic states, 3 runs (120 to 174 atoms): 472 to 746 s each on 16 vCPUs (Intel Xeon).", "optB88-vdW single point on a slab in our DFT code, with a search for lower electronic states, 3 runs (120 to 174 atoms): 87 to 185 s each on 16 vCPUs (AMD EPYC, Intel Xeon).", "RPBE single point on a slab in our DFT code, with a search for lower electronic states, 3 runs (120 to 174 atoms): 80 to 119 s each on 16 vCPUs (AMD EPYC, Intel Xeon).", "rev-vdW-DF2 single point on a slab in our DFT code, with a search for lower electronic states, 2 runs (201 to 228 atoms): 395 to 468 s each on 32 vCPUs (AMD EPYC).", "r²SCAN+rVV10 single point on a slab in our DFT code, with a search for lower electronic states, 2 runs (201 to 228 atoms): 196 to 205 s each on 32 vCPUs (AMD EPYC).", "optB88-vdW single point on a slab in our DFT code, with a search for lower electronic states, 2 runs (201 to 228 atoms): 99 to 117 s each on 32 vCPUs (AMD EPYC).", "RPBE single point on a slab in our DFT code, with a search for lower electronic states, 2 runs (201 to 228 atoms): 52 to 79 s each on 32 vCPUs (AMD EPYC, Intel Xeon)."]}